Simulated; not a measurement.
{"material": "amorphous SiO₂/largely crystalline HfO₂ with an oxide layer of 75% Lu and 25% Ti", "family": "dipole layers between amorphous silica and largely crystalline hafnia", "design": {"dopant": "Lu", "codopant": "Ti", "share": 25}, "added_cations_1e14_per_cm2": {"Lu": 5.44, "Ti": 1.81}, "method": "Learned potentials made this structure. NEP89 quenched the two films, and PET-MAD relaxed them, and then, with every mass set to 25 u, melted the middle of the stack at 5000 K, held it at 3200 K for 4.5 ps, cooled it to 1400 K in 9 ps and then to 100 K, and relaxed it. r²SCAN at 500 eV (PAW, Γ point, dipole correction) then relaxed it for up to 12 steps, towards 0.12 eV/Å. Atoms tagged 0 stayed where the potentials put them, and those tagged 2 moved as one body. The undoped stacks' and crystalline oxides' values were calculated beforehand in the DFT code, with the same PAW files. A threshold shift is the vacuum step of a blank, which is the same stack with a layer of HfO₂, less this stack's.", "check_against_measurements": "This method missed its check: for six elements, differences between mean shifts were 0.32 V off, where 0.25 was allowed and predicting no change gives 0.44. That supports a large change's direction, and not its size. The other quantities are unchecked. No measured shift was compared for Lu. Measured with Ti alone, in other stacks: about +0.25 V for 1 nm of its oxide (Maeng et al., Applied Physics Letters 96, 082905, 2010).", "limits": "There is no silicon channel, gate metal or fixed charge, and the layer was put at the interface by hand. The potentials have no explicit long-range electrostatics. PET-MAD's energies favour large dipoles more than r²SCAN's do, so it probably exaggerates differences between layers. The slab's free faces can set its gap. The melt's height is fixed by an assumed volume for each oxide, which the added thickness mostly repeats.", "note": "This is one small glass. Its step scatters from glass to glass by 0.6 to 1.2 V, depending on the layer, so only the mean of many is a prediction. A state's shares are as the DFT code divides it among the atoms, and another division would give other shares.", "zero_of_the_shifts": "The blank only adds HfO₂ to HfO₂, which should shift nothing, yet its vacuum step lies 0.26 ± 0.05 V from that of the stack with no layer, for an unknown cause. So the zero of these shifts is unsure by about that much, and those from the blank were mostly more negative than the measured ones. This layer's mean shift is negative from the blank and positive from the stack with no layer, so the calculation doesn't show which way it moves a threshold.", "threshold_shift_of_all_cells_V": {"mean": -0.221, "standard_error": 0.071, "cells": 128, "mean_from_the_stack_with_no_layer": 0.044}, "r2SCAN": {"vacuum_step_hafnia_less_silica_eV": -1.366, "slab_gap_eV": 4.085, "highest_filled_state_shares": {"O": 0.92, "Si": 0.0, "Hf": 0.02, "Ti": 0.01, "Lu": 0.04}, "lowest_empty_state_shares": {"O": 0.23, "Si": 0.0, "Hf": 0.04, "Ti": 0.68, "Lu": 0.04}, "threshold_shift_V": -0.558, "largest_force_left_eV_per_angstrom": 0.116, "dopants": {"Lu": {"effective_coordination_number": 4.92, "oxygen_bond_angstrom": 2.196, "share_of_its_oxygens_on_Si": 0.41, "share_of_its_oxygens_on_Hf": 0.45}, "Ti": {"effective_coordination_number": 4.24, "oxygen_bond_angstrom": 1.848, "share_of_its_oxygens_on_Si": 0.33, "share_of_its_oxygens_on_Hf": 0.33}}, "Si_O_Si_bridges": 42, "oxygens_on_one_Si": 12, "O_O_bonds": 0}, "structure_from_the_learned_potentials": {"cell_angstrom": [10.5, 10.5, 29.0], "elements": "O O O O O Si O Si O O O O Si O Si O Si O Si O O O O Si O Si Si Si O Si O O O Si O Si Si O Si Si O O Si O O Si O Si O O O O O O O Si Si O O O O Si O O O O O O Si O O Si O O O O Hf O Hf Hf Hf Hf O O O O O O O Hf O O O O O O Hf O Hf Hf O O O O O O Hf O O O O Hf O Hf O O O Hf O Hf O O O O Hf O O O O O Hf Hf Hf O O Hf Hf O O Hf O Hf Hf Hf O Ti Lu O O O Ti O O Lu Lu O O Lu O O O O Lu Lu O", "tags": "111010001010100110011111111010010001111111010010001100111010000001000010112111222221212221211121221211112122112121212222221122122212111112112112111111111111111111111", "positions_angstrom": [[3.856, 2.004, 10.089], [2.586, 7.778, 9.916], [6.139, 5.683, 11.448], [7.817, 4.798, 7.968], [4.308, 1.169, 12.563], [1.522, 1.25, 6.218], [5.402, 3.393, 7.712], [4.64, 0.647, 6.349], [5.918, 2.003, 16.158], [2.52, 8.545, 5.398], [4.204, 4.763, 9.736], [1.077, 5.396, 6.698], [4.309, 0.589, 9.396], [9.558, 6.74, 7.93], [8.636, 4.002, 6.812], [6.835, 4.675, 14.59], [2.729, 7.657, 11.547], [3.071, 0.876, 6.104], [10.462, 2.067, 8.571], [3.567, 8.988, 12.085], [1.323, 7.461, 12.237], [7.854, 6.813, 9.884], [10.463, 1.131, 13.897], [9.679, 3.207, 10.421], [6.715, 7.369, 14.175], [7.648, 6.042, 14.211], [4.737, 10.116, 12.091], [1.106, 8.886, 6.115], [9.268, 2.947, 11.94], [4.436, 5.568, 5.716], [0.708, 10.421, 5.655], [9.152, 1.81, 9.56], [4.964, 9.688, 5.715], [10.241, 6.297, 6.51], [1.336, 2.779, 5.612], [7.147, 8.751, 13.364], [4.623, 5.171, 11.234], [7.23, 1.616, 14.028], [3.584, 2.378, 11.66], [5.189, 9.303, 16.398], [3.65, 6.303, 11.813], [9.277, 4.741, 9.988], [2.011, 4.146, 6.244], [8.388, 6.065, 12.674], [1.316, 8.785, 7.742], [4.153, 4.334, 8.196], [3.922, 5.235, 18.069], [5.995, 3.208, 6.187], [0.04, 7.7, 5.732], [4.352, 5.691, 7.337], [0.681, 2.972, 9.771], [8.897, 6.099, 15.247], [7.597, 3.036, 6.082], [9.241, 5.176, 5.843], [2.935, 10.258, 9.218], [7.094, 1.027, 15.576], [7.426, 6.672, 11.431], [9.753, 3.099, 7.553], [7.252, 8.213, 11.817], [5.626, 4.54, 5.322], [3.855, 8.33, 7.637], [4.02, 8.399, 6.007], [4.667, 7.1, 5.271], [5.421, 1.825, 5.583], [1.115, 1.322, 7.763], [5.212, 10.332, 10.529], [2.792, 3.655, 7.598], [5.012, 0.698, 7.933], [2.661, 8.774, 8.659], [3.067, 4.83, 5.202], [2.165, 2.694, 12.234], [8.626, 5.834, 8.898], [5.886, 9.765, 13.16], [7.455, 0.457, 18.325], [2.155, 2.069, 23.796], [1.786, 3.141, 19.296], [3.737, 9.624, 19.646], [2.561, 7.111, 16.655], [7.404, 8.466, 23.369], [2.153, 5.88, 22.274], [0.404, 8.467, 23.372], [0.405, 3.216, 23.371], [7.405, 6.993, 21.981], [9.209, 0.413, 20.177], [0.404, 9.718, 21.787], [3.914, 9.316, 15.4], [0.405, 1.745, 21.982], [5.655, 7.321, 23.795], [0.405, 4.468, 21.789], [5.655, 6.608, 18.275], [9.152, 9.76, 23.742], [3.647, 3.642, 14.736], [2.201, 5.496, 20.123], [7.51, 5.582, 17.864], [9.153, 2.069, 23.795], [9.097, 3.089, 20.083], [3.905, 8.466, 23.372], [7.403, 1.744, 21.981], [5.73, 1.634, 18.342], [5.654, 5.88, 22.273], [1.666, 3.206, 16.379], [0.392, 6.178, 18.332], [5.79, 5.613, 20.102], [6.524, 10.021, 15.77], [2.154, 7.32, 23.798], [5.587, 3.047, 19.825], [5.653, 0.631, 22.271], [9.154, 7.319, 23.797], [5.587, 0.172, 20.095], [7.092, 7.914, 18.915], [3.902, 4.466, 21.79], [0.569, 9.718, 19.656], [7.404, 9.717, 21.785], [2.314, 7.023, 18.688], [3.902, 9.716, 21.788], [8.525, 9.321, 13.948], [2.152, 9.761, 23.746], [2.153, 0.631, 22.272], [0.404, 6.994, 21.982], [9.154, 0.631, 22.27], [5.654, 2.07, 23.796], [5.653, 4.512, 23.748], [0.251, 0.769, 18.229], [9.012, 5.67, 20.085], [7.404, 3.216, 23.372], [3.904, 1.744, 21.982], [9.923, 3.589, 17.796], [3.904, 6.992, 21.985], [7.402, 4.467, 21.788], [2.151, 4.511, 23.748], [7.396, 4.304, 19.696], [9.154, 5.88, 22.272], [7.606, 9.603, 19.761], [2.24, 0.449, 20.095], [3.816, 2.256, 18.188], [1.932, 1.753, 17.583], [3.678, 3.934, 19.633], [9.154, 4.509, 23.745], [4.242, 7.746, 19.166], [9.046, 1.797, 18.527], [5.654, 9.762, 23.745], [0.218, 4.45, 19.57], [9.026, 7.151, 18.25], [3.904, 3.215, 23.373], [9.619, 3.488, 14.58], [2.256, 8.989, 16.1], [8.495, 4.145, 16.308], [1.678, 0.315, 16.113], [1.985, 8.313, 20.244], [4.613, 3.693, 12.022], [9.074, 2.133, 13.577], [7.353, 2.997, 18.044], [1.355, 5.204, 14.438], [9.918, 9.982, 15.464], [1.404, 3.037, 14.18], [8.604, 1.282, 16.153], [2.038, 9.137, 18.062], [5.46, 3.082, 14.126], [9.417, 8.577, 17.028], [5.537, 7.764, 16.688], [0.915, 8.483, 14.96], [9.43, 8.46, 19.733], [2.758, 5.03, 16.002], [0.214, 6.792, 13.853], [4.737, 10.176, 17.754]]}, "structure_after_r2SCAN": {"cell_angstrom": [10.5, 10.5, 29.0], "elements": "O O O O O Si O Si O O O O Si O Si O Si O Si O O O O Si O Si Si Si O Si O O O Si O Si Si O Si Si O O Si O O Si O Si O O O O O O O Si Si O O O O Si O O O O O O Si O O Si O O O O Hf O Hf Hf Hf Hf O O O O O O O Hf O O O O O O Hf O Hf Hf O O O O O O Hf O O O O Hf O Hf O O O Hf O Hf O O O O Hf O O O O O Hf Hf Hf O O Hf Hf O O Hf O Hf Hf Hf O Ti Lu O O O Ti O O Lu Lu O O Lu O O O O Lu Lu O", "tags": "111010001010100110011111111010010001111111010010001100111010000001000010112111222221212221211121221211112122112121212222221122122212111112112112111111111111111111111", "positions_angstrom": [[3.787, 2.056, 10.036], [2.568, 7.772, 9.902], [6.041, 5.793, 11.426], [7.817, 4.798, 7.968], [4.122, 1.216, 12.521], [1.522, 1.25, 6.218], [5.402, 3.393, 7.712], [4.64, 0.647, 6.349], [5.644, 2.147, 16.066], [2.52, 8.545, 5.398], [4.16, 4.808, 9.719], [1.077, 5.396, 6.698], [4.271, 0.63, 9.378], [9.558, 6.74, 7.93], [8.636, 4.002, 6.812], [6.642, 4.845, 14.549], [2.661, 7.694, 11.534], [3.071, 0.876, 6.104], [10.462, 2.067, 8.571], [3.513, 9.012, 12.054], [1.23, 7.572, 12.196], [7.831, 6.817, 9.872], [10.283, 1.315, 13.913], [9.724, 3.244, 10.406], [6.561, 7.519, 14.108], [7.484, 6.195, 14.19], [4.626, 10.191, 12.064], [1.106, 8.886, 6.115], [9.34, 3.062, 11.938], [4.436, 5.568, 5.716], [0.708, 10.421, 5.655], [9.176, 1.832, 9.589], [4.964, 9.688, 5.715], [10.241, 6.297, 6.51], [1.336, 2.779, 5.612], [7.048, 8.877, 13.298], [4.544, 5.229, 11.218], [7.021, 1.773, 13.956], [3.481, 2.443, 11.601], [4.938, 9.477, 16.296], [3.536, 6.315, 11.826], [9.316, 4.771, 9.967], [2.011, 4.146, 6.244], [8.27, 6.186, 12.676], [1.316, 8.785, 7.742], [4.153, 4.334, 8.196], [3.61, 5.404, 17.972], [5.995, 3.208, 6.187], [0.04, 7.7, 5.732], [4.352, 5.691, 7.337], [0.707, 3.004, 9.73], [8.693, 6.272, 15.264], [7.597, 3.036, 6.082], [9.241, 5.176, 5.843], [2.919, 10.265, 9.205], [6.842, 1.185, 15.498], [7.336, 6.769, 11.398], [9.753, 3.099, 7.553], [7.19, 8.323, 11.755], [5.626, 4.54, 5.322], [3.855, 8.33, 7.637], [4.02, 8.399, 6.007], [4.667, 7.1, 5.271], [5.421, 1.825, 5.583], [1.115, 1.322, 7.763], [5.168, 10.407, 10.528], [2.792, 3.655, 7.598], [5.012, 0.698, 7.933], [2.661, 8.774, 8.659], [3.067, 4.83, 5.202], [2.071, 2.834, 12.16], [8.626, 5.834, 8.898], [5.797, 9.887, 13.114], [7.128, 0.632, 18.24], [1.802, 2.247, 23.701], [1.475, 3.327, 19.236], [3.394, 9.812, 19.543], [2.308, 7.329, 16.572], [7.052, 8.645, 23.274], [1.8, 6.058, 22.179], [0.052, 8.646, 23.277], [0.052, 3.394, 23.276], [7.052, 7.172, 21.886], [8.868, 0.589, 20.084], [0.051, 9.896, 21.692], [3.684, 9.539, 15.27], [0.052, 1.923, 21.887], [5.303, 7.5, 23.7], [0.052, 4.646, 21.694], [5.326, 6.798, 18.186], [8.8, 9.939, 23.648], [3.44, 3.917, 14.62], [1.874, 5.68, 20.031], [7.19, 5.756, 17.79], [8.801, 2.247, 23.7], [8.763, 3.282, 19.996], [3.552, 8.645, 23.278], [7.051, 1.922, 21.886], [5.409, 1.808, 18.249], [5.301, 6.058, 22.178], [1.455, 3.404, 16.248], [0.071, 6.352, 18.242], [5.437, 5.791, 20.009], [6.305, 10.173, 15.708], [1.801, 7.498, 23.703], [5.272, 3.229, 19.728], [5.301, 0.809, 22.176], [8.802, 7.498, 23.702], [5.244, 0.363, 20.002], [6.762, 8.105, 18.803], [3.55, 4.644, 21.695], [0.219, 9.878, 19.544], [7.051, 9.896, 21.69], [1.987, 7.215, 18.599], [3.55, 9.895, 21.693], [8.407, 9.446, 13.915], [1.799, 9.94, 23.651], [1.801, 0.81, 22.177], [0.052, 7.173, 21.887], [8.802, 0.81, 22.175], [5.301, 2.249, 23.701], [5.301, 4.69, 23.653], [-0.08, 0.932, 18.119], [8.682, 5.854, 19.992], [7.051, 3.394, 23.277], [3.552, 1.922, 21.888], [9.699, 3.705, 17.724], [3.551, 7.171, 21.89], [7.049, 4.645, 21.693], [1.798, 4.689, 23.653], [7.061, 4.487, 19.605], [8.802, 6.059, 22.178], [7.259, 9.779, 19.675], [1.878, 0.619, 20.006], [3.491, 2.409, 18.12], [1.595, 1.983, 17.52], [3.371, 4.121, 19.551], [8.801, 4.688, 23.65], [3.92, 7.933, 19.083], [8.723, 1.955, 18.467], [5.302, 9.94, 23.65], [-0.099, 4.635, 19.49], [8.709, 7.337, 18.193], [3.552, 3.394, 23.278], [9.377, 3.656, 14.553], [2.04, 9.203, 16.017], [8.259, 4.309, 16.28], [1.441, 0.518, 16.07], [1.632, 8.485, 20.144], [4.548, 3.737, 11.974], [8.885, 2.291, 13.554], [7.055, 3.175, 17.955], [1.091, 5.403, 14.346], [9.731, 10.204, 15.479], [1.198, 3.248, 14.059], [8.334, 1.474, 16.104], [1.752, 9.319, 17.978], [5.254, 3.263, 14.103], [9.217, 8.809, 17.054], [5.238, 7.924, 16.574], [0.685, 8.709, 14.894], [9.072, 8.626, 19.698], [2.516, 5.255, 15.903], [-0.002, 7.029, 13.772], [4.465, 10.334, 17.649]]}, "run_times": ["melt and quench of 2 cells with the learned potential PET-MAD, 64 runs (165 atoms): 2,186 to 5,502 s each on 4 vCPUs (AMD EPYC, Intel Xeon).", "r²SCAN relaxation, 128 runs (165 atoms): 105 to 862 s each on 16 vCPUs (AMD EPYC, Intel Xeon).", "HSE06 single point, 4 runs (165 atoms): 472 to 562 s each on 16 vCPUs (AMD EPYC)."]}